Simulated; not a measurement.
{"formula": "Ba3Pd3Zn2", "space_group": "Cmcm", "property": "relaxed structure and formation energy", "method": {"name": "r²SCAN", "program": "dft", "known_error": "On alloys and other crystals with few anions or none in our tests, it missed measured formation enthalpies by 0.05 eV per atom and volumes by 1.5% on average. Its competing phases and elements may have used any of our builds. Put on one zero, their energies agreed within 0.13 meV per atom in nine of ten, but about one magnetic run in fifty ended in another state."}, "notes": ["DFT took every step of the relaxation. No distortion of lower symmetry was looked for, except any that an order of spins or orbitals brings, so the crystal may be unstable against one.", "The hull is built from a list of measured and predicted phases of these elements, in the same method. Most of those were relaxed by a learned potential and then loosely by DFT, which in a few left the potential's cell as it was.", "In our tests the cohesive energies of 22 transition metals missed by 0.4 eV per atom on average, and a compound carries its elements' errors in proportion.", "The states at the Fermi level are averaged over about 0.1 eV.", "A label such as Ba1 counts that element's sites, in the structure's order.", "The formation energy is relative to bcc Ba, fcc Pd (ferromagnetic in r²SCAN, unlike the real metal; the moments lower that metal by about 10 meV per Pd atom) and hcp Zn.", "Our list of phases has no other structure of this formula, so none was compared."], "caution": "Some of these results are doubtful; see the notes after them.", "structure": {"cell": {"a": 4.614, "b": 11.76, "c": 15.603}, "sites": [["Ba", "4c", 0, 0.1299, 0.25], ["Ba", "8f", 0, 0.4139, 0.1054], ["Pd", "4c", 0, 0.8073, 0.25], ["Pd", "8f", 0, 0.1314, 0.039], ["Zn", "8f", 0, 0.2875, 0.5896]], "relaxed_in": "r²SCAN", "before_relaxation": {"source": "a calculated one from the Alexandria database", "space_group": "Cmcm", "cell": {"a": 4.638, "b": 11.88, "c": 15.717}, "sites": [["Ba", "4c", 0, 0.1291, 0.25], ["Ba", "8f", 0, 0.413, 0.1073], ["Pd", "4c", 0, 0.8116, 0.25], ["Pd", "8f", 0, 0.1209, 0.038], ["Zn", "8f", 0, 0.2888, 0.5875]]}}, "values": {"formation_energy_eV_per_atom": -0.522, "energy_above_hull_meV_per_atom": 34, "cohesive_energy_eV_per_atom": 3.19, "band_gap_eV": 0.0, "states_at_fermi_level_per_eV_per_atom": 0.42, "unenhanced_sommerfeld_coefficient_mJ_per_K2_per_mol_of_atoms": 0.98, "density_g_per_cm3": 6.76, "volume_Å3_per_atom": 26.46, "magnetic_order": "none", "dimensions_of_bonding": 3, "is_polar": false, "nearest_neighbours_Å": {"Pd–Zn": 2.62, "Ba–Pd": 3.11}, "neighbours": {"Ba1": "5 Pd (2 at 3.11, 2 at 3.29 and 1 at 3.79 Å), 4 Zn at 3.54 Å and 6 Ba (2 at 4.03 and 4 at 4.11 Å)", "Ba2": "7 Pd at 3.27 to 3.60 Å, 4 Zn (2 at 3.32, 1 at 3.39 and 1 at 3.52 Å) and 4 Ba (1 at 3.86, 1 at 4.03 and 2 at 4.11 Å)", "Pd1": "2 Zn at 2.74 Å (132° apart) and 7 Ba (2 at 3.11, 4 at 3.46 and 1 at 3.79 Å)", "Pd2": "3 Zn (2 at 2.62 and 1 at 2.72 Å), 6 Ba at 3.27 to 3.60 Å and 1 Pd at 3.32 Å", "Zn": "4 Pd (2 at 2.62, 1 at 2.72 and 1 at 2.74 Å) and 6 Ba at 3.32 to 3.54 Å"}, "shortest_distances_of_other_pairs_Å": {"Zn–Zn": 3.73}, "lowest_mixture_of_other_formulas": [{"formula": "BaPdZn", "space_group": "P6_3/mmc", "share_of_atoms": 0.75, "formation_energy_eV_per_atom": -0.546, "structure_is_from": "OQMD"}, {"formula": "BaPd", "space_group": "P6_3/mmc", "share_of_atoms": 0.25, "formation_energy_eV_per_atom": -0.589, "structure_is_from": "the Materials Project"}], "energy_above_that_mixture_meV_per_atom": 34}, "notes_on_the_results": {"notes": ["Started from a learned potential's guess instead, DFT relaxes the crystal into another form, which isn't clearly lower.", "No lower state came from starting with parallel spins."]}, "run_times": {"relaxation_and_ground_state": ["The learned potential PET-MAD, first guess at the structure, which DFT may not use (16 atoms): 11 s on 4 vCPUs (AMD EPYC).", "r²SCAN single point, 4 runs (16 atoms): from 18 s (96 k-points, light settings) to 72 s (24 k-points, spin-polarised) on 4 vCPUs (Intel Xeon), summing to 2.4 min.", "r²SCAN single point, 6 runs (16 atoms): from 19 s (216 k-points) to 41 s (288 k-points) on 16 vCPUs (Intel Xeon), summing to 2.6 min.", "r²SCAN relaxation, 3 runs (16 atoms): from 15 s (40 k-points, 4 steps) to 45 s (96 k-points, 6 steps) on 16 vCPUs (Intel Xeon), summing to 91 s.", "r²SCAN single point with band energies (16 atoms, 120 k-points, bands at 112 k-points): 27 s on 16 vCPUs (Intel Xeon).", "Together these used 83 vCPU-minutes."]}}